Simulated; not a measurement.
{"formula": "GdFe5", "space_group": "P6/mmm", "property": "optical response and colour of a metal", "method": {"name": "r²SCAN", "program": "dft", "known_error": "In our tests on 21 metals, its reflectance near 633 nm missed the measured one by 4 percentage points in the median, but by 19 to 28 in copper, TiN and AuAl₂, and in an earlier test by 38 in VN."}, "notes": ["The spectrum is that of independent particles, without local fields or spin–orbit coupling. The free electrons' damping isn't calculated, but taken as 0.1 eV. The transitions between bands are smeared by 0.1 eV, and their lifetimes, which would smooth peaks and dips, are left out.", "A reflectance is a flat surface's at normal incidence, and the colour is that of its mirror reflection in daylight. They and ε are means over polarisations. The film is free-standing and has that mean ε, and the sunlight is AM1.5G. The sphere is far smaller than the wavelength, and a value for a range is a mean over photon energy.", "These are the figures of the magnetic order that is given, and can change much with that order. The plasma energy and colour can be far off if the moments are false. r²SCAN misplaces the f levels of Gd, so the transitions from or to them are unreliable.", "The lowest plasmon is taken as the first energy at which ε₁ rises through zero with an ε₂ under 2, or under 5 if that zero is sharp. The strongest peak of energy loss can lie far higher. Over 8 eV ε₁ often grazes zero, so the plasmon can be many eV wide, and another zero could have counted. Its energy hasn't been tested against measurement.", "The remaining notes are on the crystal's structure and ground state.", "r²SCAN puts the magnetic metals Cr, Fe and Co too low in energy beside many of their compounds, so one that has been made can seem unstable, most of all where that element is among its competing phases.", "r²SCAN can give a metal moments that are too large, or that the real one lacks, and can choose the wrong order."], "structure": {"cell": {"a": 5.166, "c": 3.928}, "sites": [["Gd", "1a", 0, 0, 0], ["Fe", "2c", "1/3", "2/3", 0], ["Fe", "3g", 0.5, 0, 0.5]], "relaxed_in": "r²SCAN", "starting_structure": "a calculated one from the Materials Project"}, "values": {"unscreened_plasma_energy_of_free_electrons_eV": 4.23, "least_unscreened_plasma_energy_over_polarisations_eV": 4.12, "polarisation_of_plasmon_and_onset": "none, as they are those of the mean ε", "lowest_plasmon_eV": 8.63, "interband_onset_eV": null, "reflectance_percent": {"450 nm": 52, "550 nm": 53, "633 nm": 54, "650 nm": 55}, "permittivity_at_633_nm": {"ε1": -0.34, "ε2": 20}, "interband_ε2": {"0.5 eV": 40, "0.75 eV": 36, "1 eV": 30, "1.25 eV": 32, "1.5 eV": 24, "2 eV": 20, "3 eV": 15, "5 eV": 8.0}, "plasmonic_quality_−ε1/ε2_at_633_nm": 0.02, "colour_CIELAB": {"L*": 78, "a*": 1, "b*": 1, "C*": 1}, "sunlight_absorbed_by_an_opaque_piece_percent": 42, "daylight_through_a_10_nm_film_percent": 24, "width_of_hyperbolic_range_eV": 0.0, "absorption_of_a_small_sphere_in_water_um2_per_um3": {"400 to 700 nm": 15, "700 to 1350 nm": 5.3}, "mean_interband_ε2_from_800_to_2500_nm": 32}, "ground_state": {"method": "r²SCAN", "program": "dft", "energy_above_hull_meV_per_atom": 4, "magnetic_order": "ferrimagnetic"}, "notes_on_the_results": {"notes": ["The free electrons' plasma energy is 4.23 eV (4.1 across c and 4.4 along c). The mean ε₁ first rises through zero at 1.08 eV, but with an ε₂ of 31 that is too damped to count as a plasmon. The lowest zero that is sharp, or has little loss, is the plasmon at 8.63 eV.", "The mean ε₂ of the transitions between bands is already over 1 at 0.3 eV, the lowest energy that is looked at, so no onset is given. A clear window, in which it stays under 1 just above the plasmon, is looked for only where the plasmon lies under 5 eV.", "At 633 nm, by axis, ε is 0.87 + 19i across c and −2.8 + 22i along c. Depending on the polarisation, it reflects 52% across c and 58% along c, a contrast of 5 points by the unrounded values.", "The absorption of a small sphere of it in water has no strong, clear peak between 0.5 and 5 eV, but rises to 69 μm² per μm³ by 5 eV. The sphere's plasmon needs ε₁ near −3.5 and a small ε₂.", "From 0.98 eV to 1.30 eV, ε₁ is negative for one polarisation and positive for another, and that is the widest of several such stretches. But to count as hyperbolic it has to be larger in size than ε₂ in both, and no such range is 0.05 eV wide. Within that stretch it comes nearest at 1.12 eV, where ε is 6.7 + 29i across c and −11 + 37i along c."]}, "run_times": {"this_property": ["r²SCAN single point with independent-particle optics (6 atoms, 1,300 k-points, 66 empty bands, spin-polarised): 28 min on 4 vCPUs (AMD EPYC)."]}}